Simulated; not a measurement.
{"formula": "Ba3Fe2PtO9", "space_group": "P6_3mc", "property": "effective masses", "method": {"name": "r²SCAN+U without spin–orbit coupling or phonons, as the bare bands' conductivity masses, averaged over each edge's carriers at 300 K", "program": "The DFT code and BoltzTraP2 26.3.1"}, "notes": ["A carrier's mass is the harmonic mean over directions.", "The distance to the next band is the least at one k-point, among the states within 0.1 eV of the edge.", "The moments are held in their order, which a real crystal may have lost at 300 K. Another order, even of nearly the same energy, can halve or double a heavy mass.", "These masses can depend strongly on the U, and with the same U two codes differed by a quarter in one of our tests. Real carriers in such a crystal may hop as small polarons, which are left out.", "The remaining notes are on the crystal's structure and ground state.", "The ground state's band edges weren't searched for again with spin–orbit coupling, so its gap with that may be too wide. The ground state's two gaps alone don't show whether spin–orbit coupling has inverted the bands.", "In our tests on oxides, the gap in r²SCAN with a U missed measured ones by 0.5 eV on average, and was about as often too wide as too narrow.", "r²SCAN+U can choose the wrong magnetic order, or give one to a crystal that really has none."], "caution": "Some of these results are doubtful; see the notes after them.", "structure": {"cell": {"a": 5.699, "c": 14.095}, "sites": [["Ba", "2a", 0, 0, 0], ["Ba", "2b", "1/3", "2/3", 0.1617], ["Ba", "2b", "1/3", "2/3", 0.8377], ["Fe", "2a", 0, 0, 0.2518], ["Fe", "2b", "1/3", "2/3", 0.5978], ["Pt", "2b", "1/3", "2/3", 0.4081], ["O", "6c", 0.1655, 0.8345, 0.3262], ["O", "6c", 0.1719, 0.8281, 0.6647], ["O", "6c", 0.483, 0.517, 0.5021]], "relaxed_in": "r²SCAN+U (U = 2.5 eV on Fe)", "starting_structure": "a guess, made by putting other elements into another crystal's structure, and relaxing or resizing it with learned potentials"}, "values": {"electron_mass_mₑ": 2.5, "electron_masses_by_direction_mₑ": {"in the ab plane": 1.7, "along c": 33}, "electron_density_of_states_mass_mₑ": 4.8, "effective_density_of_conduction_states_at_300_K_per_cm3": 2.6e+20, "conduction_bottom_at": "L", "distance_to_the_next_conduction_band_of_its_spin_eV": 0.53, "hole_mass_mₑ": 6.8, "hole_masses_by_direction_mₑ": {"in the ab plane": 5.4, "along c": 14}, "hole_density_of_states_mass_mₑ": 15, "effective_density_of_valence_states_at_300_K_per_cm3": 1.4e+21, "valence_top_at": "L", "distance_to_the_next_valence_band_of_its_spin_eV": 0.0}, "ground_state": {"method": "r²SCAN+U", "program": "dft", "energy_above_hull_meV_per_atom": 0, "magnetic_order": "antiferromagnetic"}, "notes_on_the_results": {"notes": ["Spin–orbit coupling, which is left out, takes much of r²SCAN+U's gap, so the real masses may be far from these, and even several times lighter.", "The gap of these bands, 0.22 eV, is well under HSE06's, 0.95, but HSE06 can overstate the gaps of such compounds, so either may be the nearer.", "The real crystal may be a metal, without these band edges."], "on_the_method": {"known_error": "We have no test on magnets or on bands as narrow as its holes', whose masses depend strongly on the functional and the U, and whose real carriers often hop as small polarons."}}, "run_times": {"this_property": ["r²SCAN+U single point with band energies, 5 runs (30 atoms, 147 k-points, spin-polarised): from 51 s (bands at 25 k-points) to 4.5 min (bands at 320 k-points) on 16 vCPUs (AMD EPYC), summing to 13 min.", "BoltzTraP2, band interpolation and Boltzmann transport (30 atoms, 14 bands, 292 irreducible k-points): 5 s on 4 vCPUs (AMD EPYC).", "Together these used 3.4 vCPU-hours."]}}